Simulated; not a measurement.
{"formula": "CrRh9Ir2", "space_group": "P4/mmm", "property": "magnetocrystalline anisotropy and orbital moments", "method": {"name": "r²SCAN with spin–orbit coupling, in the projected form, by second variation, summed by tetrahedra", "program": "dft", "known_error": "On 20 ferromagnetic metals in our tests, given their measured structures and orders, it had the measured easy direction for 16 and the anisotropy constant within a factor of two for 10, but another order can reverse its sign. r²SCAN has no unique form for spins that can tilt. On 60 random magnets with small cells, in the DFT code but with smearing, older PAW data and coarser k-meshes, the spin–orbit part in its multicollinear form, which we trust less, differed from the projected form's by a median of 21%, and had the other sign for 6. In the projected form, second variation came within 10% of self-consistent runs for 56 of the 58 of those that had both."}, "notes": ["With so heavy an element, second variation can be a third off a self-consistent result.", "The anisotropy is for 0 K, and includes the dipolar energy. We haven't tested the orbital moments against measurements.", "An element's sites are numbered as they come in the structure.", "The remaining notes are on the crystal's structure and ground state.", "r²SCAN puts the magnetic metals Cr, Fe and Co too low in energy beside many of their compounds, so one that has been made can seem unstable, most of all where that element is among its competing phases.", "r²SCAN can give a metal moments that are too large, or that the real one lacks, and can choose the wrong order."], "structure": {"cell": {"a": 3.8, "c": 11.424}, "sites": [["Cr", "1a", 0, 0, 0], ["Rh", "1c", 0.5, 0.5, 0], ["Rh", "2e", 0, 0.5, 0.5], ["Rh", "2h", 0.5, 0.5, 0.3324], ["Rh", "4i", 0, 0.5, 0.1655], ["Ir", "2g", 0, 0, 0.3336]], "relaxed_in": "r²SCAN", "starting_structure": "a calculated one from the Alexandria database"}, "values": {"anisotropy_constant_MJ_per_m3": 0.94, "anisotropy_energy_meV_per_magnetic_atom": 0.97, "easy_axis": "c", "direction_is_clear_of_the_k_point_error": true, "spin_magnetisation_T": 0.1, "orbital_moments_μB": {"spins along c": {"Cr": 0.029, "Rh1": 0.038, "Rh2": 0.004, "Rh3": 0.009, "Rh4": 0.025}, "spins along a": {"Cr": 0.025, "Rh1": 0.033, "Rh2": -0.004, "Rh3": 0.001, "Rh4": 0.025}}}, "ground_state": {"method": "r²SCAN", "program": "dft", "energy_above_hull_meV_per_atom": 22, "magnetic_order": "ferromagnetic"}, "notes_on_the_results": {"notes": ["Spin–orbit coupling is added to the collinear state by second variation. In r²SCAN the spin moments within atomic spheres are Cr 2.69, Rh1 −0.23, Rh2 0.06, Rh3 −0.11, Rh4 −0.24, Ir −0.09 μB.", "The easy axis is c. Spins at right angles to it, along a, cost 0.97 meV per magnetic atom more, so K = 0.94 MJ/m³, to within about 0.08 from the k-points and how they are summed.", "In meV per magnetic atom, the energy along a less that along c is made of +0.94 from spin–orbit coupling in second variation with smearing, +0.06 from removing the smearing and −0.03 from the dipolar fields between the atoms (without a sample's shape). Half the change in each element's spin–orbit energy is Cr −0.04, Rh +0.54, Ir +0.29. That splits what two elements cause together equally between them, and would add up to the first part if second order were exact.", "Orbital moments are means over a site's atoms, projected on orthogonalised (Löwdin) atomic orbitals, in second variation, and positive where parallel to the atom's spin.", "The anisotropy field 2|K|/M would be 24.3 T and the hardness 11.19, but no field, magnetic hardness or energy product is given as a value where μ₀M is under 0.2 T.", "The dipolar part is summed over the spin density of the run without spin–orbit coupling. It leaves out each atom's field on itself, taking an atom to be all the points that lie nearest to it.", "In its projected form, r²SCAN sees the spin density only along the direction that is being tested, so a tilt of the spins away from that direction has no exchange field.", "The finest k-mesh has 7,776 points. The directions' energies are summed on it by tetrahedra, which have no smearing but converge more slowly with the k-mesh. The density, the spin and orbital moments and the elements' shares have a Gaussian smearing of 0.1 eV. The PAW data and the cutoff, of 627 eV, are the defaults of the DFT code."]}, "run_times": {"this_property": ["r²SCAN single point (12 atoms, 288 k-points, spin-polarised): 26 s on 8 vCPUs (Intel Xeon).", "NumPy and SciPy, dipolar sum over the spin density: 6 s on 8 vCPUs (Intel Xeon).", "r²SCAN single point with force-theorem magnetic anisotropy, continued from the converged state, 2 runs (12 atoms, 288 k-points, spin-polarised): 3.8 min (2,304-point k-mesh for the non-self-consistent bands) and 7.6 min (7,776-point k-mesh for the non-self-consistent bands) on 8 vCPUs (Intel Xeon).", "Together these used 96 vCPU-minutes."]}}